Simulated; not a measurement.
{"formula": "Ag6Zn2Al3", "space_group": "R-3m", "property": "Bader charges", "method": {"name": "r²SCAN, with Bader's analysis of the density", "program": "our DFT code", "known_error": "In our tests on over 100 crystals, our DFT code's and VASP's mean charges of an element differed by 0.01 e in the median, and by about 0.3 e at most, in perchlorates, where our DFT code's match a calculation with all the electrons."}, "notes": ["Sites are numbered by element in the order of the structure's list, and are given only where an element's atoms differ by 0.05 e or more.", "A Bader charge is not an oxidation state: in a salt it's usually smaller, and in an alloy it also counts how the atoms share the space.", "Our own script averages the atoms' charges, and gives any maximum of the density on a bond between two like atoms of a non-metal or metalloid to those atoms.", "Electrons between the atoms, as in an electride, count as an atom's unless the density has a maximum there."], "structure": {"cell": {"a": 2.897, "c": 73.807}, "sites": [["Ag", "6c", 0, 0, 0.0909], ["Ag", "6c", 0, 0, 0.1829], ["Ag", "6c", 0, 0, 0.3637], ["Zn", "6c", 0, 0, 0.4542], ["Al", "3a", 0, 0, 0], ["Al", "6c", 0, 0, 0.2726]], "relaxed_in": "r²SCAN", "starting_structure": "a calculated one from the Alexandria database"}, "values": {"mean_charges_e": {"Ag": -0.41, "Zn": 0.2, "Al": 0.69}, "charges_of_unlike_sites_e": {"Ag1": -0.44, "Ag2": -0.11, "Ag3": -0.68}, "mean_basin_volumes_Å3": {"Ag": 18.5, "Zn": 14.4, "Al": 13.1}}, "ground_state": {"method": "r²SCAN", "program": "our DFT code", "energy_above_hull_meV_per_atom": 39, "magnetic_order": "none"}, "run_times": {"this_property": ["Our DFT code, r²SCAN single point with Bader charges (11 atoms, 625 k-points): 33 s on 4 vCPUs (AMD EPYC)."]}}